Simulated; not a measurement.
{"property": "core-level binding energies and their shifts (XPS)", "surface": "bare NiSi(010), in the setting Pnma, whose b is the shortest axis", "species": "CoCp2 (bis(cyclopentadienyl)cobalt), adsorbed whole. Its Co is bonded to 2 Si of the surface; 1 of its C is bonded to 1 Si of the surface; 2 of its C are each bonded to 1 Ni of the surface. Within the adsorbate 4 Co–C bonds opened and 1 Co–H bond formed. Within the slab 4 Ni–Si bonds opened and 2 Ni–Si bonds formed.", "structure_from": "r²SCAN+rVV10 in our DFT code relaxed it, after a search with a learned potential. It's the lowest structure found in which the adsorbate stays whole, and its reactions, which may lead lower, weren't searched for. In that functional it lies at -2.27 eV from the clean slab and the free adsorbate.", "series": ["Core levels after adsorption of compounds of Co on bare NiSi(010), in the setting Pnma, whose b is the shortest axis, changing the ligands", "Core levels after adsorption of the compounds MCp2 on bare NiSi(010), in the setting Pnma, whose b is the shortest axis, changing the central atom M", "Core levels after adsorption of CoCp2 on bare silicides and aluminides, changing the compound"], "slab": "The slab was cut from the bulk crystal, with 5 atomic layers. The lowest 2 are held at the bulk's places. Here its cell has 40 Ni, 40 Si, Co, 10 C and 10 H in all, on 1.13 nm², which makes 0.89 of the added species per nm². This five-layer slab takes a (1×2) distortion of up to 0.5 Å, which is calculated and not a measured one, and an adsorbate can change it. The clean face is metastable, as a rearranged form of a slab of 80 atoms lies about 0.1 eV lower in r²SCAN+rVV10.", "definition": "A binding energy is the energy that takes one electron out of that atom's core shell, with the other electrons relaxed and the nuclei held, as in the main line of an X-ray photoelectron spectrum (XPS). It counts from the Fermi level. For a shift from a gas, the clean face's work function is added. A shift is this line less the other, so that a positive one is a higher binding energy. Its initial-state part is the change in the depth of the shell's Kohn–Sham level without a hole, and its final-state part is the rest, which is negative where the hole is better screened. Satellites, multiplets and vibrations are left out.", "method": "Plane-wave PAW DFT in VASP 6.6.1, in r²SCAN, RPBE and PBEsol, all on that one structure, with a cutoff of 450 eV, real-space projectors, Gaussian smearing of 0.15 eV, a shifted 3×3 mesh, and the Coulomb kernel cut off across the vacuum. The PAW files are Ni, Si_GW, Co, C and H. Each energy is the difference of two self-consistent total energies, with and without the hole (ΔSCF). The hole is spherical and has no spin, and the rest of the core is frozen. The runs have no spin. The electron goes to the Fermi level. Our own classical correction, for a charge and its mirror image with the calculated dipole, takes out the repulsion of the hole's periodic images. Charges are Bader's, from critic2, and count the hole's own. They're only a rough guide to a shift, since a hole makes its atom's basin swell, and the border between two atoms of one element moves easily. So a species' gain of Bader electrons overstates what the hole draws from the slab, most of all where its atom is bonded to the surface. A bond here is a distance within about 0.4 Å of the sum of two covalent radii.", "scale": "The calculation gives only differences, so each functional is made to match one measured line of each element, which no shift depends on: Co 2p3/2 at 778.06 eV from the Fermi level in CoTe₂ (as given by Shelke et al., 2025); C 1s at 290.84 eV in CH4 gas (as given by Wang and Chong, 2025); Ni 2p3/2 at 852.8 eV from the Fermi level in NiAl (as given by Hsu et al., 1988); Si 2p3/2 at 107.1 eV in SiH4 gas (our estimate from the 107.3 eV that Ozaki et al., 2016 give for Si 2p, which we take for the doublet's centre).", "known_errors": "Our lab check was on faces of metals, clean and with atoms or small molecules. r²SCAN missed 19 measured shifts of the substrate's own top atoms by 0.07 eV on average, or 20% of their mean size (RPBE by 0.06 eV and PBEsol by 0.06 eV), and by 0.1 at most, and had the right sign in 15 of the 15 of 0.2 eV or more. It missed 34 binding energies by 0.20 eV on average, or 0.05% (RPBE by 0.26 eV and PBEsol by 0.27 eV), and by 0.7 at most. In a change of those from one species or surface to another it missed by 0.29 eV, or 23% of the changes' mean size. That met our own marks. It had no case like this one, with such a species on this sort of substrate, so these values' errors may be larger. A transition metal's own line in a compound is less sure: r²SCAN missed 6 measured shifts of Ti, Cr, Fe and Co between gases by 0.45 eV on average, or 18% (HSE06 by 0.30 eV). The scale of Co and Ni is set in a metallic crystal, and carries over to other materials less well. On such scales r²SCAN's binding energies of gases were off from measurements by -0.1 to +0.1 eV for Sn, -1.2 to -0.3 eV for Ti, -1.1 to -0.3 eV for Cr, +0.3 to +0.4 eV for Fe and +0.2 to +0.9 eV for Co (at most 0.3%), and no other element was tested. A distance between such a line and another element's has that error too, and shifts between like compounds should be surer. On the molecules by which we chose the PAW files, r²SCAN's shifts differed on average from those of all-electron PySCF, whose whole core relaxes, by 0.04 eV for Co (5%; 2 molecules; 0.17 eV in the final-state part alone), 0.05 eV for C (1%; 10 molecules; 0.03 eV in the final-state part alone), 0.08 eV for Ni (8%; 3 molecules; 0.23 eV in the final-state part alone) and 0.18 eV for Si (7%; 6 molecules; 0.11 eV in the final-state part alone). In tests on Al, Cu or Ru, a line moved by 0.02 eV on average and 0.07 at most with the holes twice as far apart, at the same coverage (6 holes, in PBEsol); by 0.01 eV on average and 0.02 at most with a finer k-mesh (6 holes, in PBEsol); by 0.04 eV on average and 0.14 at most with a cutoff of 600 eV and exact projectors (6 holes, in r²SCAN). At the top of a tall species the holes' distance moved one by 0.11 eV. No thicker slab of a metal was tested. No shift of a surface species from a free molecule was checked against measurements, and such a one also has the error of the face's vacuum level. The lines are for this coverage, and include the field of the species in the other cells. In three PBEsol tests outside metals, a quarter of the coverage moved a line by 0.14 to 0.37 eV, or 14 to 27% of the species' change to the vacuum level. A line also depends on its structure: bonds 0.02 Å shorter moved one molecule's Hf 4f by 0.22 eV.", "doubts_on_the_structure": ["It counts as whole, but has 4 Co–C bonds stretched by over 18%, and so has gone part of the way to a reaction."], "substrate": {"about": "Its own lines are of a hole in a supercell of 96 atoms of the bulk crystal, at the slab's calculated lattice. The scales' crystals have lattices of their own, so even a pure metal's line can differ a little from the one that sets its scale.", "binding_energy_eV": {"Ni 2p3/2": {"r²SCAN": 853.74, "RPBE": 853.68, "PBEsol": 853.66}, "Si 2p3/2": {"r²SCAN": 99.57, "RPBE": 99.68, "PBEsol": 99.77}}, "clean_face's_work_function_eV": {"r²SCAN": 4.72, "RPBE": 4.54, "PBEsol": 4.73}, "work_function_with_the_species_in_r²SCAN_eV": 3.83}, "lines": [{"line": "Co 2p3/2", "atom": "Co1", "which_is": "Co in CoCp2, bonded to H and 6 C, and to 2 Si of the surface", "atoms_like_it_with_itself": 1, "bond_lengths_ang": {"H": [1.67], "C": [2.07, 2.07, 2.1, 2.11, 2.12, 2.13], "surface Si": [2.29, 2.41]}, "height_over_the_clean_face's_outermost_heavy_atom_ang": 1.8, "binding_energy_eV": {"r²SCAN": 778.68, "RPBE": 778.67, "PBEsol": 778.68}, "shifts": [{"from": "free CoCp(CO)2's Co bonded to 7 C", "eV": {"r²SCAN": -3.07, "RPBE": -3.12, "PBEsol": -3.02}, "initial-state_part_in_r²SCAN_eV": 0.13, "final-state_part_in_r²SCAN_eV": -3.2}], "in_r²SCAN": {"bader_charge_without_and_with_the_hole_e": [0.21, 0.16], "species'_gain_of_bader_electrons_with_the_hole": 1.01, "correction_for_the_hole's_images_already_included_eV": 0.0}}, {"line": "C 1s", "atom": "C2", "which_is": "C in CoCp2, bonded to H, 2 C and Co, and to Ni of the surface", "atoms_like_it_with_itself": 1, "bond_lengths_ang": {"H": [1.15], "C": [1.4, 1.5], "Co": [2.12], "surface Ni": [2.27]}, "height_over_the_clean_face's_outermost_heavy_atom_ang": 1.8, "binding_energy_eV": {"r²SCAN": 284.62, "RPBE": 284.62, "PBEsol": 284.75}, "shifts": [{"from": "free CH4's C bonded to 4 H", "eV": {"r²SCAN": -1.5, "RPBE": -1.69, "PBEsol": -1.36}, "initial-state_part_in_r²SCAN_eV": 2.77, "final-state_part_in_r²SCAN_eV": -4.27}], "in_r²SCAN": {"bader_charge_without_and_with_the_hole_e": [-0.26, -1.2], "species'_gain_of_bader_electrons_with_the_hole": 0.81, "correction_for_the_hole's_images_already_included_eV": 0.0}}, {"line": "C 1s", "atom": "C3", "which_is": "C in CoCp2, bonded to H and 2 C, and to Si of the surface", "atoms_like_it_with_itself": 1, "bond_lengths_ang": {"H": [1.09], "C": [1.46, 1.5], "surface Si": [1.99]}, "height_over_the_clean_face's_outermost_heavy_atom_ang": 1.9, "binding_energy_eV": {"r²SCAN": 284.3, "RPBE": 284.29, "PBEsol": 284.36}, "shifts": [{"from": "free CH4's C bonded to 4 H", "eV": {"r²SCAN": -1.82, "RPBE": -2.01, "PBEsol": -1.75}, "initial-state_part_in_r²SCAN_eV": 1.98, "final-state_part_in_r²SCAN_eV": -3.8}], "in_r²SCAN": {"bader_charge_without_and_with_the_hole_e": [-0.55, -1.37], "species'_gain_of_bader_electrons_with_the_hole": 0.69, "correction_for_the_hole's_images_already_included_eV": -0.01}}, {"line": "C 1s", "atom": "C4", "which_is": "C in CoCp2, bonded to H and 2 C, and to Ni of the surface", "atoms_like_it_with_itself": 1, "bond_lengths_ang": {"H": [1.08], "C": [1.4, 1.43], "surface Ni": [2.37]}, "height_over_the_clean_face's_outermost_heavy_atom_ang": 2.5, "binding_energy_eV": {"r²SCAN": 284.18, "RPBE": 284.14, "PBEsol": 284.24}, "shifts": [{"from": "free CH4's C bonded to 4 H", "eV": {"r²SCAN": -1.94, "RPBE": -2.16, "PBEsol": -1.86}, "initial-state_part_in_r²SCAN_eV": 2.23, "final-state_part_in_r²SCAN_eV": -4.17}], "in_r²SCAN": {"bader_charge_without_and_with_the_hole_e": [-0.12, -1.25], "species'_gain_of_bader_electrons_with_the_hole": 0.83, "correction_for_the_hole's_images_already_included_eV": 0.0}}, {"line": "C 1s", "atom": "C5", "which_is": "C in CoCp2, bonded to H, 2 C and Co", "atoms_like_it_with_itself": 5, "bond_lengths_ang": {"H": [1.08], "C": [1.41, 1.42], "Co": [2.13]}, "height_over_the_clean_face's_outermost_heavy_atom_ang": 3.9, "binding_energy_eV": {"r²SCAN": 284.65, "RPBE": 284.61, "PBEsol": 284.68}, "shifts": [{"from": "free CH4's C bonded to 4 H", "eV": {"r²SCAN": -1.47, "RPBE": -1.69, "PBEsol": -1.43}, "initial-state_part_in_r²SCAN_eV": 2.38, "final-state_part_in_r²SCAN_eV": -3.85}], "in_r²SCAN": {"bader_charge_without_and_with_the_hole_e": [0.04, -1.23], "species'_gain_of_bader_electrons_with_the_hole": 0.84, "range_of_the_like_atoms'_initial-state_shifts_from_this_one_eV": [-0.15, 0.06], "correction_for_the_hole's_images_already_included_eV": -0.03}}, {"line": "C 1s", "atom": "C6", "which_is": "C in CoCp2, bonded to H and 2 C", "atoms_like_it_with_itself": 2, "bond_lengths_ang": {"H": [1.08], "C": [1.37, 1.43]}, "height_over_the_clean_face's_outermost_heavy_atom_ang": 3.1, "binding_energy_eV": {"r²SCAN": 284.18, "RPBE": 284.13, "PBEsol": 284.2}, "shifts": [{"from": "free CH4's C bonded to 4 H", "eV": {"r²SCAN": -1.94, "RPBE": -2.17, "PBEsol": -1.91}, "initial-state_part_in_r²SCAN_eV": 1.73, "final-state_part_in_r²SCAN_eV": -3.67}], "in_r²SCAN": {"bader_charge_without_and_with_the_hole_e": [-0.04, -1.25], "species'_gain_of_bader_electrons_with_the_hole": 0.71, "range_of_the_like_atoms'_initial-state_shifts_from_this_one_eV": [0.0, 0.26], "correction_for_the_hole's_images_already_included_eV": -0.02}}, {"line": "Ni 2p3/2", "atom": "Ni7", "which_is": "surface Ni bonded to 4 Si, and to 2 C of the species", "atoms_like_it_with_itself": 1, "bond_lengths_ang": {"Si": [2.22, 2.29, 2.33, 2.35], "species C": [2.27, 2.37]}, "height_over_the_clean_face's_outermost_heavy_atom_ang": 0.1, "binding_energy_eV": {"r²SCAN": 852.97, "RPBE": 852.94, "PBEsol": 852.94}, "shifts": [{"from": "the substrate's own line", "eV": {"r²SCAN": -0.77, "RPBE": -0.74, "PBEsol": -0.72}, "initial-state_part_in_r²SCAN_eV": -0.74, "final-state_part_in_r²SCAN_eV": -0.03}], "in_r²SCAN": {"bader_charge_without_and_with_the_hole_e": [-0.37, 0.0], "correction_for_the_hole's_images_already_included_eV": 0.0}}, {"line": "Si 2p3/2", "atom": "Si8", "which_is": "surface Si bonded to 4 Ni and Si, and to C of the species", "atoms_like_it_with_itself": 1, "bond_lengths_ang": {"Ni": [2.29, 2.36, 2.36, 2.36], "Si": [2.52], "species C": [1.99]}, "height_over_the_clean_face's_outermost_heavy_atom_ang": 0.0, "binding_energy_eV": {"r²SCAN": 99.43, "RPBE": 99.52, "PBEsol": 99.63}, "shifts": [{"from": "the substrate's own line", "eV": {"r²SCAN": -0.13, "RPBE": -0.15, "PBEsol": -0.13}, "initial-state_part_in_r²SCAN_eV": -0.1, "final-state_part_in_r²SCAN_eV": -0.03}], "in_r²SCAN": {"bader_charge_without_and_with_the_hole_e": [0.87, -0.02], "correction_for_the_hole's_images_already_included_eV": 0.0}}, {"line": "Si 2p3/2", "atom": "Si9", "which_is": "surface Si bonded to 4 Ni and Si, and to Co of the species", "atoms_like_it_with_itself": 2, "bond_lengths_ang": {"Ni": [2.25, 2.38, 2.38, 2.45], "Si": [2.52], "species Co": [2.29]}, "height_over_the_clean_face's_outermost_heavy_atom_ang": 0.1, "binding_energy_eV": {"r²SCAN": 99.02, "RPBE": 99.18, "PBEsol": 99.32}, "shifts": [{"from": "the substrate's own line", "eV": {"r²SCAN": -0.55, "RPBE": -0.49, "PBEsol": -0.44}, "initial-state_part_in_r²SCAN_eV": -0.41, "final-state_part_in_r²SCAN_eV": -0.14}], "in_r²SCAN": {"bader_charge_without_and_with_the_hole_e": [0.4, -0.41], "correction_for_the_hole's_images_already_included_eV": 0.0}}], "agreement_of_the_functionals": {"shifts_whose_sign_they_agree_on": 9, "shifts_whose_sign_they_disagree_on": 0, "their_mean_span": "0.19 eV, or 13% of the shifts' mean size"}, "clean_face's_top_atoms'_binding_energies_in_r²SCAN_eV": ["Si bonded to 4 Ni and Si, 0.0 Å deep: 98.99", "Ni bonded to 4 Si, 0.0 Å deep: 852.90", "Si bonded to 5 Ni, 0.0 Å deep: 99.49", "Ni bonded to 5 Si, 0.1 Å deep: 852.82", "Ni bonded to 6 Si, 1.4 Å deep: 853.49", "Si bonded to 6 Ni and Si, 1.7 Å deep: 99.35", "Ni bonded to 6 Si, 2.0 Å deep: 853.55"], "structure": {"about": "In Å, with z along the outward normal. The atoms with lines are numbered, and the rest of the species and the slab's nearest atoms follow.", "cell_ang": [[10.179, 0.0, 0.0], [0.0, 11.095, 0.0], [0.0, 0.0, 22.0]], "atoms": ["Co1 0.00 0.00 0.00", "C2 1.66 1.32 0.03", "C3 3.04 0.72 0.12", "C4 1.71 2.57 0.68", "C5 0.31 -0.15 2.10", "C6 2.99 2.72 1.30", "Ni7 1.82 2.81 -1.68", "Si8 3.50 1.26 -1.74", "Si9 0.92 -1.23 -1.70", "C -0.99 -1.59 0.87", "C -1.73 -0.38 1.07", "C -0.92 0.51 1.83", "C 0.28 -1.44 1.51", "H -1.38 -2.50 0.41", "H -2.73 -0.20 0.72", "H -1.19 1.51 2.13", "H 1.15 0.28 2.61", "H 1.07 -2.17 1.53", "C 3.76 1.62 1.02", "H 0.86 3.23 0.80", "H 3.30 3.59 1.86", "H 4.78 1.46 1.33", "H 3.16 -0.35 0.21", "H 0.89 1.17 -0.81", "Si 2.79 3.78 -3.42", "Ni -0.73 -2.75 -1.77", "Si 0.35 1.95 -3.27", "Si 1.07 5.03 -1.81", "Ni 1.97 0.32 -3.28", "Ni 4.50 -0.30 -3.21", "Ni 4.44 3.42 -1.93", "Ni -0.56 -0.28 -3.30", "Ni 1.83 -3.42 -1.88", "Si -1.37 1.18 -1.59", "Si 2.82 -1.87 -3.23", "Si 5.45 1.87 -3.22", "Ni -0.68 3.49 -1.89", "Si 6.09 -1.28 -1.78", "Ni -3.21 -3.41 -1.90", "Si 0.27 -3.73 -3.46", "Si 3.58 0.86 -5.00", "Ni 4.37 -2.67 -1.83", "Si -1.48 -4.99 -1.77", "Si 1.03 -0.85 -5.02", "Ni 1.90 2.38 -5.05", "Si -2.19 -1.89 -3.27"]}, "run_times": ["the ground state of a slab in VASP, in PBEsol and then RPBE and then r²SCAN (101 atoms): 2,198 s on 16 vCPUs (Intel Xeon).", "a core hole of a slab in VASP, in PBEsol and then RPBE and then r²SCAN, 9 runs (101 atoms): 1,322 to 3,813 s each on 16 vCPUs (AMD EPYC, Intel Xeon)."]}